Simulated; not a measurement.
{"property": "hyperfine couplings of a paramagnetic defect, as ESR and ENDOR would see them", "host": "bixbyite In₂O₃", "formula": "In2O3", "defect": "Mg on a site of In next to N on a site of O", "symbol": "Mg_In–N_O", "charge": 1, "spin_S": "1/2", "lies_on": "site 2 of In's 2 kinds (6 O at a mean 2.19 Å in the crystal)", "method": "Every coupling is calculated by DFT, and not measured, in the plane-wave PAW program VASP 6.6.1 (a patched build), with the tensors as in Szász, Hornos, Marsman and Gali (Phys. Rev. B 88, 075202). Each is under its method's name: the screened hybrid HSE06; DD-PBE0, an unscreened hybrid with a share of 1/ε∞ = 0.232 of exact exchange (with ε∞ from r²SCAN in our DFT code); the meta-GGA r²SCAN; or the GGA PBEsol. With less exact exchange a trapped carrier tends to spread further. The cell has 160 sites, on r²SCAN's lattice from our DFT code, with one mean-value k-point, a cutoff of 405 eV and the PAW files In_d, Mg_pv, N and O. The starting structure and the spin came from an earlier search over sites, shapes and spins, in r²SCAN and HSE06 in our DFT code. HSE06 relaxed it at that spin, aiming at forces under 0.05 eV/Å. Each method was then made self-consistent at that one structure and spin, from HSE06's orbitals. To show the one k-point's error, which is probably smaller in the hybrids, PBEsol was also run on a 2×2×2 Monkhorst–Pack mesh. The contact term includes VASP's perturbative term for the core's polarisation at N and O, which VASP finds with a GGA's potential in every method. It leaves out the frozen core's polarisation at In and Mg. The calculation is scalar-relativistic, with no spin–orbit coupling, and so has no g shift and no orbital term. It has no vibrations either. Nuclear spins, moments and abundances are from EasySpin's table, after Stone (IAEA INDC(NDS)-0658 and 0650).", "lab_check": "For nuclei other than transition-metal guests' own, the method passed its check against 73 measured couplings of 45 centres: HSE06's median error in a coupling's size was 7%, with 65 within 30%. DD-PBE0's was 7%, r²SCAN's 10% and PBEsol's 19%. HSE06's median error in 16 measured quadrupole couplings' sizes was 8%, and 58 of 71 centres had the point group of their source's model. Signs weren't checked, and many of the measured values were read from abstracts or from others' tables. Another 8 measured centres have no finished calculation.", "known_error": "In tests in HSE06 on a few centres, the largest coupling of the atom with the most spin changed by up to 7% in a cell twice as large (5 centres, in SiC, AlN, Si₃N₄ and HfO₂), by up to 3% with a higher cutoff and finer grids (9 centres), and by under 1% when relaxed further (10). In the first two of those tests, weaker couplings changed by up to 11% and 6%. All of those were at the Γ point. For five more centres in smaller cells of InGaZnO₄, In₂O₃ and ZnO, three of them at a mean-value point, the higher cutoff and finer grids changed none by over 4%. In narrower gaps the spin reaches further, and the errors are larger: for Se⁺ in Si, in PBEsol, 512 sites on a mesh changed the nearest Si's coupling by about 20%, and a weaker one by over a factor of two. Each PAW file was tested on a few small radicals or free ions, against all-electron X2C in PySCF in the same functional, with the coupling's operator by our own code. Each isotope below has VASP's error in a for the worst test with s-like spin, and for the worst with pure p or d spin, whose a comes from polarisation alone, where there was such a test. Those errors are percentages of the all-electron HSE06 value, and a positive one lies on the side away from zero. With p or d spin, much of r²SCAN's and PBEsol's difference from HSE06 in a is this error in the core's treatment, so b and the atoms' spins compare the functionals more fairly. The field gradients weren't tested in that way. Quadrupole couplings of B, Zn, Ga, Ge and In may be somewhat off. Searching 61 defects again, with three times the random moves, found a lower state at 7 of their 183 stable charges (4%).", "definitions": "Couplings are for H = S·A·I, with the state's whole spin S, and include the sign of the isotope's magnetic moment. The isotropic part a is the contact term. The axial part b is half of the dipolar principal value of largest size, so an axial tensor has a + 2b along its axis and a − b across it. At g = 2, 28.0 MHz splits a line by 1 mT. Vzz is the electric field gradient's principal value of largest size, and η is |Vxx − Vyy|/|Vzz|. In the methods other than HSE06, b and Vzz are from the principal values whose axes lie nearest to HSE06's. An atom's spin is the net spin, in electrons, of all the space that is nearer to it than to any other atom, so a vacancy's is shared among its neighbours. The parts by angular momentum are those within its PAW sphere, which misses much of a diffuse orbital and can take in some of a neighbour's. Places are in Å from the defect's middle. They and the axes are in the Cartesian frame of the primitive cell below. A small v is a vacancy.", "structure_in_HSE06": {"in_words": "One Mg lies 0.32 Å from a 6-fold site of In, with 5 O at 2.02 to 2.12 Å and 1 N at 2.34 Å. One N lies 0.75 Å from a 4-fold site of O, with 1 O at 1.37 Å, 2 In at 2.27 to 2.29 Å and 1 Mg at 2.34 Å. Those two atoms are 2.34 Å apart. Of the host's other atoms, these have drawn apart: In–O from 2.23 to 3.25 Å.", "atoms_as_element_x_y_z_spin": ["Mg -1.10 -0.28 0.31 0.01", "N 1.10 0.28 -0.31 0.68", "O 0.95 -0.63 0.70 0.23", "O -1.89 -1.69 1.51 0.00", "O -1.88 1.15 -0.91 0.02", "O -1.57 -1.60 -1.26 0.00", "O -1.58 1.06 1.86 0.00", "In 2.13 -0.34 -2.23 0.00", "In 2.15 2.28 0.03 0.00", "O 3.52 1.06 -1.26 0.03", "O 3.18 1.18 1.54 0.00", "O 3.18 -1.75 -0.92 0.00"]}, "spin_on_all_atoms_by_element": {"HSE06": {"In": 0.0, "Mg": 0.01, "N": 0.68, "O": 0.31}, "DD-PBE0": {"In": 0.0, "Mg": 0.01, "N": 0.68, "O": 0.31}, "r²SCAN": {"In": 0.0, "Mg": 0.01, "N": 0.67, "O": 0.32}, "PBEsol": {"In": 0.01, "Mg": 0.01, "N": 0.61, "O": 0.36}, "PBEsol on the mesh": {"In": 0.01, "Mg": 0.01, "N": 0.61, "O": 0.36}}, "isotopes": {"¹⁴N": {"I": "1", "γ/2π_MHz/T": 3.078, "Q_barn": 0.02044, "natural_abundance_percent": 99.632, "tests_on_radicals": {"with s-like spin": {"all_electron_a_in_HSE06_MHz": 127, "VASP's_error_percent": {"HSE06": 2, "r²SCAN": 13, "PBEsol": 5}}, "with pure p spin": {"all_electron_a_in_HSE06_MHz": 26.2, "VASP's_error_percent": {"HSE06": 6, "r²SCAN": 67, "PBEsol": 22}}, "VASP's_error_in_b_in_HSE06_percent": 3}}, "²⁵Mg": {"I": "5/2", "γ/2π_MHz/T": -2.608, "Q_barn": 0.199, "natural_abundance_percent": 10.0, "tests_on_radicals": {"with s-like spin": {"all_electron_a_in_HSE06_MHz": -177, "VASP's_error_percent": {"HSE06": 0, "r²SCAN": -6, "PBEsol": 0}}, "VASP's_error_in_b_in_HSE06_percent": 1}}, "¹¹⁵In": {"I": "9/2", "γ/2π_MHz/T": 9.386, "Q_barn": 0.77, "natural_abundance_percent": 95.71, "tests_on_radicals": {"with s-like spin": {"all_electron_a_in_HSE06_MHz": 3007, "VASP's_error_percent": {"HSE06": -3, "r²SCAN": 0, "PBEsol": 1}}, "with pure p spin": {"all_electron_a_in_HSE06_MHz": -489, "VASP's_error_percent": {"HSE06": -3, "r²SCAN": 2, "PBEsol": -2}}, "VASP's_error_in_b_in_HSE06_percent": 0}}, "¹⁷O": {"I": "5/2", "γ/2π_MHz/T": -5.774, "Q_barn": -0.0256, "natural_abundance_percent": 0.038, "tests_on_radicals": {"with s-like spin": {"all_electron_a_in_HSE06_MHz": -275, "VASP's_error_percent": {"HSE06": 3, "r²SCAN": 15, "PBEsol": 6}}, "with pure p spin": {"all_electron_a_in_HSE06_MHz": -58.8, "VASP's_error_percent": {"HSE06": 5, "r²SCAN": 69, "PBEsol": 19}}, "VASP's_error_in_b_in_HSE06_percent": 2}}}, "about_the_shells": "No symmetry was imposed on the runs. The approximate point group has those of the crystal's operations that keep the nearby atoms within 0.07 Å (0.2 Å in a flexible network, if its bonds match), and the main spins and their couplings within 15%, in HSE06 or on a mesh if one was run. Spins and tensors are averaged over it, since the supercell and its k-point often have less symmetry than the defect. Where they split like nuclei by more than that, the group found is too low. A shell is the nuclei of one element that lie about as far from the defect's middle and whose principal values match within about 5% of the largest, by symmetry or by chance. Its values are their mean, and its place, neighbours and axis are those of one of them. Only the defect's own atoms, those with the most spin and the most strongly coupled are given, and none that lies nearly as close to the defect's image in the next cell. The values are for one frozen structure, whose spin can be gathered on fewer atoms than ESR finds. A real centre that hops or tunnels between like distortions shows their average, and one on another of the host's sites may differ.", "approximate_point_group": "C1", "shells": [{"nucleus": "¹⁴N", "count": 1, "role": "the defect's own and the one with the most spin in HSE06", "place_Å": "1.10 0.28 -0.31", "neighbours": "1 O at 1.37 Å, 2 In at 2.27 to 2.29 Å and 1 Mg at 2.34 Å", "spin_on_each_atom": {"HSE06": 0.68, "DD-PBE0": 0.677, "r²SCAN": 0.67, "PBEsol": 0.613, "PBEsol on the mesh": 0.614}, "spin_in_its_sphere_in_HSE06": {"s": 0.019, "p": 0.456}, "isotropic_a_MHz": {"HSE06": 29.3, "DD-PBE0": 28.2, "r²SCAN": 50.3, "PBEsol": 19.0, "PBEsol on the mesh": 19.1}, "core's_part_of_a_in_HSE06_MHz": -35.3, "axial_b_MHz": {"HSE06": 34.8, "DD-PBE0": 34.6, "r²SCAN": 35.0, "PBEsol": 30.7, "PBEsol on the mesh": 30.7}, "principal_values_in_HSE06_MHz": [98.9, -7.38, -3.53], "axis_of_b_in_HSE06": "1.00 -0.07 0.07", "quadrupole_coupling_eQVzz/h_MHz": {"HSE06": -5.72, "DD-PBE0": -5.7, "r²SCAN": -5.66, "PBEsol": -5.07, "PBEsol on the mesh": -5.05}, "η_in_HSE06": 0.6}, {"nucleus": "²⁵Mg", "count": 1, "role": "the defect's own", "place_Å": "-1.10 -0.28 0.31", "from_the_nearest_atom_with_the_most_spin_Å": 2.34, "neighbours": "5 O at 2.02 to 2.12 Å and 1 N at 2.34 Å", "spin_on_each_atom": {"HSE06": 0.011, "DD-PBE0": 0.011, "r²SCAN": 0.011, "PBEsol": 0.015, "PBEsol on the mesh": 0.015}, "spin_in_its_sphere_in_HSE06": {"s": -0.002, "d": 0.002}, "isotropic_a_MHz": {"HSE06": 4.84, "DD-PBE0": 4.72, "r²SCAN": 4.09, "PBEsol": 2.61, "PBEsol on the mesh": 2.61}, "axial_b_MHz": {"HSE06": -0.31, "DD-PBE0": -0.3, "r²SCAN": -0.27, "PBEsol": -0.24, "PBEsol on the mesh": -0.23}, "principal_values_in_HSE06_MHz": [5.31, 4.99, 4.23], "axis_of_b_in_HSE06": "-0.26 -0.65 0.71", "quadrupole_coupling_eQVzz/h_MHz": {"HSE06": 11.1, "DD-PBE0": 11.1, "r²SCAN": 11.2, "PBEsol": 11.0, "PBEsol on the mesh": 11.0}, "η_in_HSE06": 0.56}, {"nucleus": "¹¹⁵In", "count": 1, "place_Å": "2.13 -0.34 -2.23", "from_the_nearest_atom_with_the_most_spin_Å": 2.27, "neighbours": "5 O at 2.16 to 2.20 Å and 1 N at 2.27 Å", "spin_on_each_atom": {"HSE06": -0.002, "DD-PBE0": -0.001, "r²SCAN": -0.003, "PBEsol": 0.0, "PBEsol on the mesh": 0.0}, "spin_in_its_sphere_in_HSE06": {"s": -0.004, "p": -0.002, "d": 0.003}, "isotropic_a_MHz": {"HSE06": -114, "DD-PBE0": -111, "r²SCAN": -135, "PBEsol": -112, "PBEsol on the mesh": -117}, "axial_b_MHz": {"HSE06": 3.56, "DD-PBE0": 3.58, "r²SCAN": 3.12, "PBEsol": 3.84, "PBEsol on the mesh": 3.92}, "principal_values_in_HSE06_MHz": [-119, -116, -107], "axis_of_b_in_HSE06": "0.07 0.18 0.98", "quadrupole_coupling_eQVzz/h_MHz": {"HSE06": 127, "DD-PBE0": 127, "r²SCAN": 119, "PBEsol": 123, "PBEsol on the mesh": 122}, "η_in_HSE06": 0.57}, {"nucleus": "¹¹⁵In", "count": 1, "place_Å": "2.15 2.28 0.03", "from_the_nearest_atom_with_the_most_spin_Å": 2.29, "neighbours": "5 O at 2.12 to 2.24 Å and 1 N at 2.29 Å", "spin_on_each_atom": {"HSE06": -0.002, "DD-PBE0": -0.002, "r²SCAN": -0.003, "PBEsol": -0.001, "PBEsol on the mesh": -0.001}, "spin_in_its_sphere_in_HSE06": {"s": -0.004, "p": -0.002, "d": 0.002}, "isotropic_a_MHz": {"HSE06": -111, "DD-PBE0": -108, "r²SCAN": -126, "PBEsol": -103, "PBEsol on the mesh": -104}, "axial_b_MHz": {"HSE06": 2.71, "DD-PBE0": 2.74, "r²SCAN": 2.28, "PBEsol": 2.87, "PBEsol on the mesh": 2.91}, "principal_values_in_HSE06_MHz": [-115, -112, -105], "axis_of_b_in_HSE06": "-0.04 1.00 0.03", "quadrupole_coupling_eQVzz/h_MHz": {"HSE06": 110, "DD-PBE0": 110, "r²SCAN": 104, "PBEsol": 104, "PBEsol on the mesh": 104}, "η_in_HSE06": 0.99}, {"nucleus": "¹⁷O", "count": 1, "place_Å": "0.95 -0.63 0.70", "from_the_nearest_atom_with_the_most_spin_Å": 1.37, "neighbours": "1 N at 1.37 Å and 1 Mg at 2.12 Å", "spin_on_each_atom": {"HSE06": 0.233, "DD-PBE0": 0.234, "r²SCAN": 0.233, "PBEsol": 0.247, "PBEsol on the mesh": 0.247}, "spin_in_its_sphere_in_HSE06": {"s": 0.004, "p": 0.189}, "isotropic_a_MHz": {"HSE06": -25.1, "DD-PBE0": -24.0, "r²SCAN": -39.6, "PBEsol": -11.8, "PBEsol on the mesh": -11.5}, "core's_part_of_a_in_HSE06_MHz": 34.2, "axial_b_MHz": {"HSE06": -41.9, "DD-PBE0": -42.0, "r²SCAN": -40.9, "PBEsol": -41.6, "PBEsol on the mesh": -41.7}, "principal_values_in_HSE06_MHz": [-109, 18.7, 15.0], "axis_of_b_in_HSE06": "0.99 -0.11 0.09", "quadrupole_coupling_eQVzz/h_MHz": {"HSE06": -11.3, "DD-PBE0": -11.3, "r²SCAN": -11.3, "PBEsol": -10.4, "PBEsol on the mesh": -10.4}, "η_in_HSE06": 0.64}, {"nucleus": "¹⁷O", "count": 1, "place_Å": "3.52 1.06 -1.26", "from_the_nearest_atom_with_the_most_spin_Å": 2.72, "neighbours": "4 In at 2.14 to 2.24 Å", "spin_on_each_atom": {"HSE06": 0.035, "DD-PBE0": 0.035, "r²SCAN": 0.038, "PBEsol": 0.045, "PBEsol on the mesh": 0.044}, "spin_in_its_sphere_in_HSE06": {"s": 0.002, "p": 0.029}, "isotropic_a_MHz": {"HSE06": -15.6, "DD-PBE0": -15.5, "r²SCAN": -16.4, "PBEsol": -14.6, "PBEsol on the mesh": -14.4}, "core's_part_of_a_in_HSE06_MHz": 4.77, "axial_b_MHz": {"HSE06": -6.24, "DD-PBE0": -6.25, "r²SCAN": -6.86, "PBEsol": -7.39, "PBEsol on the mesh": -7.4}, "principal_values_in_HSE06_MHz": [-28.1, -9.67, -9.12], "axis_of_b_in_HSE06": "0.91 0.24 -0.32", "quadrupole_coupling_eQVzz/h_MHz": {"HSE06": 1.72, "DD-PBE0": 1.72, "r²SCAN": 1.7, "PBEsol": 1.73, "PBEsol on the mesh": 1.71}, "η_in_HSE06": 0.22}, {"nucleus": "¹¹⁵In", "count": 1, "place_Å": "-0.50 1.97 -2.30", "from_the_nearest_atom_with_the_most_spin_Å": 3.06, "neighbours": "5 O at 2.08 to 2.20 Å", "spin_on_each_atom": {"HSE06": 0.003, "DD-PBE0": 0.003, "r²SCAN": 0.002, "PBEsol": 0.004, "PBEsol on the mesh": 0.004}, "spin_in_its_sphere_in_HSE06": {"s": -0.001, "d": 0.001}, "isotropic_a_MHz": {"HSE06": -22.3, "DD-PBE0": -21.9, "r²SCAN": -21.0, "PBEsol": -9.57, "PBEsol on the mesh": -9.51}, "axial_b_MHz": {"HSE06": 1.34, "DD-PBE0": 1.35, "r²SCAN": 1.31, "PBEsol": 1.59, "PBEsol on the mesh": 1.6}, "principal_values_in_HSE06_MHz": [-24.0, -23.4, -19.6], "axis_of_b_in_HSE06": "0.72 -0.55 0.41", "quadrupole_coupling_eQVzz/h_MHz": {"HSE06": -117, "DD-PBE0": -116, "r²SCAN": -111, "PBEsol": -113, "PBEsol on the mesh": -112}, "η_in_HSE06": 0.86}, {"nucleus": "¹⁷O", "count": 1, "place_Å": "-1.88 1.15 -0.91", "from_the_nearest_atom_with_the_most_spin_Å": 3.16, "neighbours": "1 Mg at 2.03 Å and 3 In at 2.13 to 2.23 Å", "spin_on_each_atom": {"HSE06": 0.02, "DD-PBE0": 0.02, "r²SCAN": 0.023, "PBEsol": 0.026, "PBEsol on the mesh": 0.026}, "spin_in_its_sphere_in_HSE06": {"s": 0.001, "p": 0.016}, "isotropic_a_MHz": {"HSE06": -6.33, "DD-PBE0": -6.26, "r²SCAN": -7.64, "PBEsol": -6.37, "PBEsol on the mesh": -6.41}, "core's_part_of_a_in_HSE06_MHz": 2.64, "axial_b_MHz": {"HSE06": -3.38, "DD-PBE0": -3.41, "r²SCAN": -3.95, "PBEsol": -4.03, "PBEsol on the mesh": -4.01}, "principal_values_in_HSE06_MHz": [-13.1, -2.98, -2.92], "axis_of_b_in_HSE06": "0.99 -0.13 0.05", "quadrupole_coupling_eQVzz/h_MHz": {"HSE06": 3.43, "DD-PBE0": 3.43, "r²SCAN": 3.32, "PBEsol": 3.37, "PBEsol on the mesh": 3.39}, "η_in_HSE06": 0.83}], "agreement_between_methods": {"about": "Each is against HSE06. The overlap is 1 − Σ|s − s′|/Σ(|s| + |s′|) over all atoms, and is 1 where their spins are the same. The counts and the mean are over the shells above that have a principal value of 5 MHz or more in HSE06, and the mean is of the changes' sizes, in the principal value whose axis lies nearest to that of HSE06's largest. DD-PBE0 has nearly HSE06's share of exact exchange in this host, so their agreement is little test.", "DD-PBE0": {"overlap_of_the_atoms'_spins": 1.0, "shells_with_the_same_sign_of_a": "8 of 8", "same_strongest_shell": true, "mean_change_in_the_largest_principal_value_percent": 1}, "r²SCAN": {"overlap_of_the_atoms'_spins": 0.99, "shells_with_the_same_sign_of_a": "8 of 8", "same_strongest_shell": true, "mean_change_in_the_largest_principal_value_percent": 14}, "PBEsol": {"overlap_of_the_atoms'_spins": 0.93, "shells_with_the_same_sign_of_a": "8 of 8", "same_strongest_shell": true, "mean_change_in_the_largest_principal_value_percent": 19}}, "host_crystal": {"space_group": "Ia-3", "primitive_cell_Å": ["5.0785 5.0785 5.0785", "5.0785 -5.0785 -5.0785", "-5.0785 5.0785 -5.0785"], "supercell_matrix": [[-1, 1, 0], [-1, -1, -2], [-1, -2, -1]], "nearest_image_Å": 14.4}, "run_times": ["a rough start in PBEsol or PBEsol+U, an HSE06 relaxation, and the couplings in HSE06 and then in the three other methods, and in PBEsol on a mesh, in VASP (160 atoms): 16,622 s on 32 vCPUs (Intel Xeon)."]}